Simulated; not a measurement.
{"formula": "Tl2MnSnTe4", "space_group": "I-42m", "property": "lattice thermal conductivity", "of": {"temperature_K": 600}, "method": {"name": "the phonons' Boltzmann equation with three-phonon, four-phonon and isotope scattering but none by spins, and wave-like tunnelling between branches, on forces from r²SCAN+rVV10", "program": "The DFT code, phono3py 4.13 and FourPhonon 1.3, with our own scripts for the force constants", "known_error": "In our tests near 300 K, some in PBEsol, crystals that were too anharmonic for this method or had imaginary modes came out at 0.3 to 4 times the measured value."}, "notes": ["The forces are those of the antiferromagnetic state that was calculated, at 0 K. Heat that the spins carry is left out, and so is their scattering of phonons. That scattering would lower the lattice's part, above all where the spins are disordered. In our test at 300 K, MnF₂, MnO and MnTe, and NiO and Fe₂O₃ with a U, came out at 0.7 to 1.4 times their measured conductivities, but Cr₂O₃ at 3.4 times.", "Wavevectors q are in the reciprocal axes of the conventional cell.", "The vibrations are calculated without spin–orbit coupling, which can shift them with such heavy atoms.", "The remaining notes are on the crystal's structure and ground state.", "Without a U, the gap in r²SCAN+rVV10 of a compound with moments on an open d shell can be several times too narrow.", "With spin–orbit coupling a gap in r²SCAN+rVV10 is usually too narrow, so it needn't be nearer the real one than the gap without.", "r²SCAN+rVV10 can choose the wrong magnetic order, or give one to a crystal that really has none."], "caution": "Some of these results are doubtful; see the notes after them.", "values": {"conductivity_W_per_m_K": null}, "structure": {"cell": {"a": 8.52, "c": 7.067}, "sites": [["Tl", "4c", 0, 0.5, 0], ["Mn", "2a", 0, 0, 0], ["Sn", "2b", 0, 0, 0.5], ["Te", "8i", 0.1774, 0.1774, 0.2491]], "relaxed_in": "r²SCAN+rVV10", "starting_structure": "a measured one from the Crystallography Open Database"}, "ground_state": {"method": "r²SCAN+rVV10", "program": "dft", "energy_above_hull_meV_per_atom": 0, "magnetic_order": "antiferromagnetic"}, "notes_on_the_results": {"notes": ["The conductivity isn't settled, since in displacements as large as thermal motion's at 600 K the cubic forces are 30.8% of the harmonic ones, and we trust force constants of the lattice at rest only up to 30%. The fitted force constants give no imaginary phonon.", "Its phonons' widths are on average 20.7% of their frequencies, counting none as over 100%, where we trust this perturbation theory only up to 8%. Without four-phonon scattering, whose calculated rates are unsure once they are so high, the mean width would be 9.5%. The solution itself came to 0.22 W/(m K), as a mean over directions. That and the figures below may be far off, and count as no values. In our tests, crystals that were too anharmonic mostly came out at 0.4 to 0.9 times their measured conductivities, but CuI at 4 times. The force constants were fitted to the forces in 68 randomly displaced supercells, without the long-range forces of Born charges, which couldn't be calculated.", "By direction, the solution came to 0.16 W/(m K) in the plane of a and b, and 0.34 along c.", "The heat capacity is 1.29 MJ/(m³ K). In displacements as large as classical thermal motion's, the cubic forces are 31% of the harmonic ones. The strongest bonds set that figure, which says little of a loosely held atom. Over all the modes, most of which carry little heat, the phonons' widths are on average 20.7% of their frequencies, and would be 9.5% without four-phonon scattering. Four-phonon collisions make 42% of the scattering of those that carry the heat.", "Half of the heat is carried by phonons below 22 cm⁻¹, and nine tenths below 172, in a spectrum that reaches 203 and whose widest gap runs from 134 to 152. Half is carried by free paths of over 1.5 nm, in modes that hold 1.3% of the heat capacity. Half is carried by phonons that are faster than 1.2 km/s, and half by those that live longer than 1.5 ps. These medians follow whichever modes still carry the heat, so more scattering can raise them. Those figures are of the mean over directions. In the worst one, half of the heat is carried by modes that hold 0.17% of the heat capacity, and the carriers' velocities have a median component that way of 0.91 km/s, and their lifetimes a median of 5.4 ps. In the best, those are 3.0%, 0.95 km/s and 0.96 ps.", "By frequency, in steps of 20 cm⁻¹ from zero, the shares of the heat are 48, 17, 12, 7, 3, 1, 1, 0, 5 and 7%. By branch, counted from the lowest at each wavevector, the first 6 carry 16, 22, 16, 2, 7 and 5%, and the other 18 together 33%.", "These are the 8 modes with the largest shares of the heat on this mesh of 1,458 wavevectors, each with its number of equivalent wavevectors, its frequency, speed and lifetime, and their joint share: branch 3 at q = (1/9, 0, 0), ×4, 10 cm⁻¹, 2.3 km/s, 16 ps, 4.7%; branch 2 at q = (1/9, 0, 0), ×4, 6 cm⁻¹, 1.4 km/s, 36 ps, 3.9%; branch 2 at q = (1/9, 0, 1/9), ×8, 10 cm⁻¹, 1.4 km/s, 18 ps, 3.6%; branch 3 at q = (1/9, 0, 1/9), ×8, 18 cm⁻¹, 2.4 km/s, 5.0 ps, 3.1%; branch 1 at q = (1/9, 0, 1/9), ×8, 9 cm⁻¹, 1.3 km/s, 14 ps, 2.6%; branch 3 at q = (0, 0, 1/9), ×2, 15 cm⁻¹, 2.7 km/s, 8.9 ps, 2.3%; branch 3 at q = (1/9, 1/9, 0), ×4, 14 cm⁻¹, 2.3 km/s, 8.2 ps, 2.1%; branch 2 at q = (1/9, 1/9, 1/9), ×8, 11 cm⁻¹, 1.4 km/s, 12 ps, 2.1%. The modes nearest Γ also stand for the longer waves that the mesh misses, so their shares, and those of the lowest frequencies, depend on the mesh. The four-phonon rates are sampled at random, so the lifetime and share of a mode that is scattered mostly that way can be far off.", "It would be 56% higher without four-phonon scattering, the same with one isotope of each element, and the same by relaxation times. Tunnelling between modes gives 40% of it, or 0.09 W/(m K), which is left out of the shares of the heat above. Our own correction for the longest sound waves, which phono3py's mesh samples poorly, gives 8% of the conductivity. In grains of 100 nm, whose walls scatter every phonon, it is 0.21 W/(m K), or 95% as much. That includes 0.09 W/(m K) of tunnelling, which was calculated again with the walls' scattering added to the modes' widths. Of the heat in those grains, tunnelling aside, half is carried below 30 cm⁻¹ and nine tenths below 173, and the lowest three branches carry 49%. With tunnelling, the conductivity within such a grain is 0.15 W/(m K) along a, 0.15 along b and 0.33 along c. Tunnelling isn't calculated again for the mean values without four-phonon scattering and with one isotope of each element, but is held at 0.09 W/(m K).", "By the fitted force constants, the lowest optical mode at Γ is 25 cm⁻¹, moving the atoms mostly along c, with 63% of its kinetic energy on Tl and 27% on Te; and the lowest mode of the waves that double the cell, at q = (1/2, 1/2, 0), is 19 cm⁻¹, moving the atoms mostly along c, with 98% of its kinetic energy on Tl. Under 40 cm⁻¹ the fit can be off by tens of cm⁻¹, and can hide a weak instability. A mode can be low because its atoms are heavy, so these shares needn't show which atom is held most loosely.", "At 600 K its phonons are strongly damped. Heat then also shifts their frequencies, which is left out, and can change the value by a third or more.", "A separate calculation of its harmonic spectrum, by frozen waves, found no imaginary mode at its own wavevectors."]}, "run_times": {"this_property": ["Drawing of randomly displaced supercells: 1 s on 4 vCPUs (AMD EPYC).", "r²SCAN+rVV10 single point, 72 runs (spin-polarised): from 21 s (48 atoms, 4 k-points) to 1.9 min (80 atoms, 9 k-points) on 16 vCPUs, summing to 56 min.", "PBEsol+U single point, 4 runs (16 atoms, spin-polarised): from 13 s (3×3×3 k-mesh, light settings) to 42 s (128 k-points) on 4 vCPUs (AMD EPYC), summing to 87 s.", "PBEsol+U relaxation, 2 runs (16 atoms, spin-polarised): 14 s (96 k-points, 2 steps) and 19 s (36 k-points, 7 steps) on 16 vCPUs (AMD EPYC).", "PBEsol+U search for the lowest filling of the orbitals (16 atoms, 8 k-points, spin-polarised, light settings): 20 s on 4 vCPUs (AMD EPYC).", "PBEsol+U single point with band energies, 2 runs (16 atoms, 96 k-points, spin-polarised): 22 s (bands at 16 k-points) and 39 s (bands at 55 k-points) on 16 vCPUs (AMD EPYC).", "PBEsol+U single point with band energies, 2 runs (16 atoms, 96 k-points, bands at 6 k-points, spin-polarised): 46 to 63 s each on 4 vCPUs (AMD EPYC).", "phono3py and FourPhonon, phonon Boltzmann transport with three-phonon scattering and randomly sampled four-phonon processes, after a fit of force constants to given forces (8 atoms, 1,458 three-phonon q-points): 5.0 min on 16 vCPUs (Intel Xeon).", "Together these used 17 vCPU-hours."]}}